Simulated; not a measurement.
{"formula": "Cu2AgZn8", "space_group": "C2/m", "property": "optical response and colour of a metal", "method": {"name": "r²SCAN", "program": "dft", "known_error": "In our tests on 21 metals, its reflectance near 633 nm missed the measured one by 4 percentage points in the median, but by 19 to 28 in copper, TiN and AuAl₂, and in an earlier test by 38 in VN."}, "notes": ["The spectrum is that of independent particles, without local fields or spin–orbit coupling. The free electrons' damping isn't calculated, but taken as 0.1 eV. The transitions between bands are smeared by 0.1 eV, and their lifetimes, which would smooth peaks and dips, are left out.", "A reflectance is a flat surface's at normal incidence, and the colour is that of its mirror reflection in daylight. They and ε are means over polarisations. The film is free-standing and has that mean ε, and the sunlight is AM1.5G. The sphere is far smaller than the wavelength, and a value for a range is a mean over photon energy.", "The lowest plasmon is taken as the first energy at which ε₁ rises through zero with an ε₂ under 2, or under 5 if that zero is sharp. The strongest peak of energy loss can lie far higher. Over 8 eV ε₁ often grazes zero, so the plasmon can be many eV wide, and another zero could have counted. Its energy hasn't been tested against measurement."], "structure": {"cell": {"a": 13.705, "b": 3.767, "c": 6.069, "beta": 106.49}, "sites": [["Cu", "4i", 0.2716, 0, 0.3589], ["Ag", "2a", 0, 0, 0], ["Zn", "4i", 0.0987, 0, 0.4653], ["Zn", "4i", 0.1851, 0, 0.9121], ["Zn", "4i", 0.3569, 0, 0.8008], ["Zn", "4i", 0.4508, 0, 0.2791]], "relaxed_in": "r²SCAN", "starting_structure": "a calculated one from the Alexandria database"}, "values": {"unscreened_plasma_energy_of_free_electrons_eV": 8.61, "least_unscreened_plasma_energy_over_polarisations_eV": 7.84, "polarisation_of_plasmon_and_onset": "in the direction in which the crystal conducts best", "lowest_plasmon_eV": 11.86, "interband_onset_eV": null, "reflectance_percent": {"450 nm": 75, "550 nm": 74, "633 nm": 76, "650 nm": 77}, "permittivity_at_633_nm": {"ε1": -22, "ε2": 22}, "interband_ε2": {"0.5 eV": 43, "0.75 eV": 28, "1 eV": 19, "1.25 eV": 32, "1.5 eV": 30, "2 eV": 20, "3 eV": 9.3, "5 eV": 4.2}, "plasmonic_quality_−ε1/ε2_at_633_nm": 0.99, "colour_CIELAB": {"L*": 89, "a*": 1, "b*": 0, "C*": 1}, "sunlight_absorbed_by_an_opaque_piece_percent": 21, "daylight_through_a_10_nm_film_percent": 17, "width_of_hyperbolic_range_eV": 0.0, "absorption_of_a_small_sphere_in_water_um2_per_um3": {"400 to 700 nm": 10, "700 to 1350 nm": 2.5}, "mean_interband_ε2_from_800_to_2500_nm": 29}, "ground_state": {"method": "r²SCAN", "program": "dft", "energy_above_hull_meV_per_atom": 45, "magnetic_order": "none"}, "notes_on_the_results": {"notes": ["The free electrons' plasma energy is 8.61 eV (9.0 along b, 8.9 at 51° from c and 7.8 at 34° from a). The plasmon is given for light polarised in the direction in which the crystal conducts best. With the transitions between bands, the lowest plasmon lies at 11.86 eV, where that polarisation's ε₁ rises through zero and ε₂, with the free electrons' part, is 1.1.", "Up to 8 eV, the mean ε₂ of the transitions between bands has a local peak of 33 at 1.4 eV. For light polarised in the direction in which the crystal conducts best, the ε₂ of the transitions between bands is already over 1 at 0.3 eV, the lowest energy that is looked at, so no onset is given. A clear window, in which it stays under 1 just above the plasmon, is looked for only where the plasmon lies under 5 eV.", "At 633 nm, depending on the polarisation, the reflectance runs from 75 to 77%, a contrast of 2 points.", "The absorption of a small sphere of it in water has no strong, clear peak between 0.5 and 5 eV, but rises to 104 μm² per μm³ by 5 eV. The sphere's plasmon needs ε₁ near −3.5 and a small ε₂."]}, "run_times": {"this_property": ["r²SCAN single point with independent-particle optics (11 atoms, 432 k-points, 126 bands, k·p interpolation between the k-points): 83 s on 16 vCPUs (AMD EPYC)."]}}